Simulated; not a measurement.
{"formula": "Ba2TeSe2", "space_group": "I4/mmm", "property": "band gap under pressure", "method": {"name": "r²SCAN+rVV10, from cells of slightly less and more volume with the shape and atoms relaxed, at 0 K", "program": "dft", "known_error": "In our tests of r²SCAN on nine mostly stiff crystals without moments, the gap's dE/d ln V was on average 1.0 eV from the measured one and its dE/dP 7 meV per GPa, though a soft crystal's error per GPa can be many times that."}, "notes": ["The slopes leave out spin–orbit coupling, which can change them.", "The remaining notes are on the crystal's structure and ground state.", "The gap in r²SCAN+rVV10 is typically 20 to 30% too narrow, by our tests."], "caution": "Some of these results are doubtful; see the notes after them.", "values": {"gap_slope_with_pressure_meV_per_GPa": null, "gap_slope_with_log_volume_eV": null, "least_direct_gap_slope_with_log_volume_eV": 1.23, "hydrostatic_bulk_modulus_GPa": 33.8}, "structure": {"cell": {"a": 4.527, "c": 16.624}, "sites": [["Ba", "4e", 0, 0, 0.3676], ["Te", "2a", 0, 0, 0], ["Se", "4e", 0, 0, 0.1709]], "relaxed_in": "r²SCAN+rVV10", "starting_structure": "a calculated one from the Alexandria database"}, "ground_state": {"method": "r²SCAN+rVV10", "program": "dft", "energy_above_hull_meV_per_atom": 30, "band_gap_eV": 1.52, "band_gap_with_spin_orbit_eV": 1.43, "magnetic_order": "none"}, "notes_on_the_results": {"notes": ["With 2% less and more volume (steps of 0.02 in ln V), and the shape and atoms relaxed, the pressure changes by +0.70 and −0.65 GPa, which is a bulk modulus of 33.8 GPa. Each 1% of volume changes a by 0.31% and c by 0.37%.", "The r²SCAN+rVV10 gap changes by +11 meV when squeezed and by −37 meV when stretched. Those make no single slope. The squeezed side alone gives a dE/d ln V of −0.54 eV and the stretched side −1.87, and neither counts as a result.", "The least direct gap changes by −27 meV when squeezed and by +23 meV when stretched, so its dE/d ln V is 1.23 eV and its dE/dP is −36.5 meV per GPa.", "In this method a strain lowers the structure's energy, so it is mechanically unstable, and these results are for it with its symmetry kept."]}, "run_times": {"this_property": ["r²SCAN+rVV10 relaxation in a fixed cell, 5 runs (5 atoms, 243 k-points): from 11 s (1 step) to 17 s (4 steps) on 4 vCPUs (AMD EPYC), summing to 70 s.", "r²SCAN+rVV10 single point with band energies, 3 runs (5 atoms, 75 k-points): from 9 s (bands at 30 k-points) to 11 s (bands at 43 k-points) on 4 vCPUs (AMD EPYC), summing to 29 s.", "Together these used 6.6 vCPU-minutes."]}}